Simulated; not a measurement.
{"formula": "BAsO4", "space_group": "I-4", "property": "electronic permittivity and Born charges", "method": {"name": "HSE06 perturbation theory, with the ions held, on the structure from r²SCAN", "program": "dft", "known_error": "In our tests of HSE06 on 19 crystals without moments, the electronic permittivity was typically 2% from the measured one, and at worst 35% too low."}, "notes": ["The indices and the reflectance, at normal incidence, hold well below the gap and above the vibrations, and the polarisability is by Clausius and Mossotti's relation. A single permittivity is a mean over directions, and the single index and the reflectance follow from the mean electronic permittivity. The principal indices are listed lowest first, and the birefringence is their spread.", "Tensors have x along a and y in the plane of a and b, and a Born tensor is that of the atom at its site's listed position, with a row for each direction of the field.", "The structure's stability wasn't tested in HSE06.", "The remaining notes are on the crystal's structure and ground state.", "The gap in r²SCAN is typically 20 to 30% too narrow, by our tests."], "structure": {"cell": {"a": 4.486, "c": 6.813}, "sites": [["B", "2a", 0, 0, 0], ["As", "2c", 0, 0.5, 0.25], ["O", "8g", 0.1579, 0.2246, 0.1175]], "relaxed_in": "r²SCAN", "starting_structure": "a measured one from the Crystallography Open Database"}, "values": {"electronic_permittivity": 2.76, "refractive_index": 1.66, "principal_refractive_indices": [1.659, 1.659, 1.67], "birefringence": 0.011, "reflectance_below_the_gap": 0.062, "electronic_polarisability_Å3_per_formula_unit": 6.06, "electronic_permittivity_tensor": [[2.75, 0, 0], [0, 2.75, 0], [0, 0, 2.79]], "born_charges_e": [{"site": "B", "mean": 2.72, "tensor": [[2.68, -0.9, 0], [0.9, 2.68, 0], [0, 0, 2.81]]}, {"site": "As", "mean": 3.72, "tensor": [[3.66, 0.42, 0], [-0.42, 3.66, 0], [0, 0, 3.83]]}, {"site": "O", "mean": -1.61, "tensor": [[-1.12, -0.03, -0.11], [-0.27, -2.05, -0.84], [-0.2, -0.8, -1.66]]}]}, "measured": ["Measured: refractive index 1.68 (tetragonal, at 589 nm)."], "ground_state": {"method": "r²SCAN", "program": "dft", "energy_above_hull_meV_per_atom": 0, "magnetic_order": "none"}, "notes_on_the_results": {"notes": ["The remaining notes are on the crystal's structure and ground state.", "An estimate puts this formula's other structure higher. It rests on a stored DFT result in the DFT code's r²SCAN+rVV10, shifted by a fit to the scale of the DFT code's r²SCAN. Only the shift depends on a structure that a learned potential relaxed."]}, "run_times": {"this_property": ["HSE06 single point (6 atoms, 4×4×4 k-mesh): 5 s on 16 vCPUs (AMD EPYC).", "HSE06 DFPT permittivity and Born charges with their ground state (6 atoms, 4×4×4 k-mesh, 4×4×4 k-mesh for the field's response in a reduced basis, 3×3×3 k-mesh for the exact exchange in that response): 3.0 min on 16 vCPUs (AMD EPYC).", "Together these used 49 vCPU-minutes."]}}